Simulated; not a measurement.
{"step": "HCOOH* → HCO* + OH*", "covered_by": "cod*, 2 in the cell, or 1.3 a nm²", "abbreviations": {"cod": "1,5-cyclooctadiene, C8H12"}, "face": "Ru(0001)", "about": "Part of a network of reactions for the thermal atomic layer deposition of Ru on itself. The slab was cut from the crystal at rev-vdW-DF2's lattice (a = 2.711, c = 4.276 Å), and is 6.4 Å thick, with its lowest 50% of atoms held. In rev-vdW-DF2's tests of this slab with Cl, CO and an adatom, a finer k-mesh than the energies' moved an energy of adsorption by up to 0.01 eV (0.5%), a wider cell (where the site was the same) by 0.01 eV (0.6%), and more held layers by 0.07 eV (3.3%), where the percentages are of those energies' mean size.", "method": "Plane-wave PAW DFT in our DFT code. rev-vdW-DF2 made the structures and vibrations, from starts that learned potentials proposed, and r²SCAN+rVV10, optB88-vdW and RPBE are single points on those structures. optB88-vdW is close kin to rev-vdW-DF2, so their agreement shows little. RPBE has no dispersion, so it binds large fragments too weakly, to the slab and to each other. A star marks what is adsorbed. Energies are electronic, with no zero-point energy unless they say so. PET-MAD ran with D3 dispersion. The slab is Ru100, with its lowest 50 atoms held, in a cell of 1.59 nm² by 25 Å, with a dipole correction. Its k-mesh is 2×2 shifted for structures and 3×3 shifted for energies, which are extrapolated from a Gaussian smearing of 0.2 eV. Each energy had a search for lower electronic states. rev-vdW-DF2's also tested for a magnet, and the other methods have spin only where it found one. In a bond or a structure the slab's atoms are marked (s) and the layer's (l), and z is from the slab's highest atom under the layer alone. Atoms count as bonded within 1.22 times the sum of their covalent radii plus 0.1 Å, and hollows of different stacking aren't told apart. Wavenumbers are with the slab held still, so by the reduced mass the stretch of a bond to one of its atoms is too low, by up to about half where that atom is much the lighter. The layer is held still too, so the stretch of a heavy atom's bond to one of its light atoms can be several times too low. The layer's copies are spectators, and whatever the equation names is added to them. Every structure has that same count, which stay whole on the slab but are arranged anew, and its energy is taken against the layer alone, as its own search arranged it, which needn't be the lowest way. What is added can squeeze the spectators into the rest of a small cell, which can cost more than on a wide face at this coverage. Only a metal atom that is added, bare or in a complex, may bond to spectators, and not if one of its ligands is their like. Any other bond to one counts as another species, and so as another step. Whether such a layer would form, or last at a process's temperature, isn't tested here. Each reactant and product is at its lowest found, in a cell of its own with the whole layer.", "the_layer_alone_in_rev-vdW-DF2": {"copies_by_their_bonds": {"C to 2 Ru (×4); H to 1 Ru (×4)": 1, "C to 1 Ru (×4); H to 1 Ru (×2)": 1}}, "search": "The learned potential PET-MAD began 18 scans and 40 guesses with the bonds half made, tried tops in 64 further arrangements of the spectators, and refined the lowest. DFT tried 3 of its lowest paths, and a lower one may exist. Moves between sites, of the spectators too, are taken to be faster than the step.", "known_errors": ["Against 15 barriers of small molecules on Ru, Rh, Ir and NiAl, derived from measurements (three are those of functionals that match molecular beams, one of them RPBE), the mean absolute error was 0.41 eV (46% of the mean size) in rev-vdW-DF2, 0.50 (55%) in r²SCAN+rVV10, 0.35 (39%) in optB88-vdW and 0.16 (18%) in RPBE. On average rev-vdW-DF2 put the 7 from the gas 0.56 eV (77%) too low, the 5 splittings on the surface 0.29 eV (31%) too low and the 3 recombinations 0.28 eV (22%) too high. In rev-vdW-DF2, 29 differences between them of over 0.2 eV (0.87 on average) were 58% off, and 86% had the right sign. So rev-vdW-DF2 missed our pass mark (0.2 eV and 25%, with differences under 50% off and 85% right in sign). RPBE met it. Trends between faces are barely tested. No measured case had a halogen, a precursor or a large ligand, or was on Mo or a silicide.", "That check is of clean faces. Among spectators only two values were checked, water's binding among O on Ru and CO's barrier to burning among O on Rh (with 0.44 of a layer, against the measured 0.5), and the mean absolute error was 0.18 eV (20% of the mean size) in rev-vdW-DF2, 0.33 (37%) in r²SCAN+rVV10, 0.18 (21%) in optB88-vdW and 0.27 (30%) in RPBE. These are too few for a pass.", "A lower arrangement may exist. A fragment that is no step's reactant has seldom had such a start.", "Of 161 random states and tops on covered faces, a search twice as long from another seed found one lower by over 0.1 eV for 29 (18%), by 1.12 eV at most, and only a higher one for 25. It found one for 1 of the 2 that had none.", "In 14 random cases with no spin in the narrower cells, VASP's r²SCAN+rVV10 gave the saddles' heights over their two ends within 0.008 eV of this program's on average (1.0% of their mean size), and 0.04 eV at worst."], "outcome": "The top is a saddle that was converged on DFT's forces, with a negative curvature along its mode. DFT relaxations from its two sides gave the structures before and after it. Those could stop at 0.05 eV/Å, so either may be a shelf and no true minimum.", "top_above_the_reactants_eV": {"covered": {"rev-vdW-DF2": 0.15, "r²SCAN+rVV10": 0.14, "optB88-vdW": 0.21, "RPBE": 0.47, "range": "0.33 eV, 136% of their mean size (0.07 eV without RPBE)"}, "clean": {"rev-vdW-DF2": 0.26, "r²SCAN+rVV10": 0.23, "optB88-vdW": 0.25, "RPBE": 0.57}}, "top_above_the_free_molecule_eV": {"covered": {"rev-vdW-DF2": -0.57, "r²SCAN+rVV10": -0.75, "optB88-vdW": -0.56, "RPBE": 0.45, "range": "1.20 eV, 206% of their mean size (0.19 eV without RPBE)", "signs": "differ, but only by RPBE's"}, "clean": {"rev-vdW-DF2": -0.58, "r²SCAN+rVV10": -0.79, "optB88-vdW": -0.61, "RPBE": 0.38}}, "top_above_the_products_eV": {"covered": {"rev-vdW-DF2": 0.66, "r²SCAN+rVV10": 0.72, "optB88-vdW": 0.7, "RPBE": 0.55, "range": "0.17 eV, 26% of their mean size (0.06 eV without RPBE)"}, "clean": {"rev-vdW-DF2": 0.77, "r²SCAN+rVV10": 0.88, "optB88-vdW": 0.71, "RPBE": 0.62}}, "reaction_energy_eV": {"covered": {"rev-vdW-DF2": -0.51, "r²SCAN+rVV10": -0.58, "optB88-vdW": -0.49, "RPBE": -0.08, "range": "0.50 eV, 120% of their mean size (0.09 eV without RPBE)", "signs": "agree"}, "clean": {"rev-vdW-DF2": -0.51, "r²SCAN+rVV10": -0.65, "optB88-vdW": -0.46, "RPBE": -0.05}}, "rise_of_the_top_from_the_clean_face_eV": {"rev-vdW-DF2": 0.01, "r²SCAN+rVV10": 0.04, "optB88-vdW": 0.05, "RPBE": 0.06, "range": "0.05 eV, of values near zero (0.04 eV without RPBE)", "signs": "too near zero to tell"}, "rates": {"about": "By transition-state theory, at kT/h over the highest in free energy of the top and the two sides, with no tunnelling, diffusion or count of equivalent paths. Where two fragments meet, a constant is per site, and is to be multiplied by both coverages. The adsorbate's atoms vibrate harmonically on a rigid slab, with imaginary modes and those under 50 cm⁻¹ raised to that, which understates the entropy of what is loosely bound. They leave out the layer's own vibrations and the entropy of its arrangements.", "°C": [200, 300, 400], "forward": {"rev-vdW-DF2_zero_point_change_to_the_top_eV": -0.05, "rev-vdW-DF2_prefactor_over_the_top_at_300_°C_per_s": "7.2e+11", "log10_rate_constant_per_s": {"rev-vdW-DF2": [10.7, 10.9, 11.1], "r²SCAN+rVV10": [10.9, 11.1, 11.2], "optB88-vdW": [10.1, 10.4, 10.7], "RPBE": [7.3, 8.2, 8.8], "range": [3.6, 2.9, 2.4], "range_without_RPBE": [0.8, 0.7, 0.5]}}, "backward": {"rev-vdW-DF2_zero_point_change_to_the_top_eV": 0.04, "rev-vdW-DF2_prefactor_over_the_top_at_300_°C_per_s": "3.0e+12", "log10_rate_constant_per_s": {"rev-vdW-DF2": [5.1, 6.3, 7.2], "r²SCAN+rVV10": [4.4, 5.8, 6.8], "optB88-vdW": [4.6, 6.0, 6.9], "RPBE": [6.2, 7.3, 8.0], "range": [1.8, 1.5, 1.2], "range_without_RPBE": [0.7, 0.5, 0.4]}}, "from_the_gas": {"about": "Of an ideal gas that is trapped at every collision, and then either leaves or takes this step, on 15 sites a nm². It assumes a free way to where the path begins, which may be a ready hole in the layer, so the real chance may be orders of magnitude lower.", "collisions_per_site_and_s_at_10_Pa": [12000.0, 11000.0, 10000.0], "log10_chance_per_collision_if_the_way_in_is_free": {"rev-vdW-DF2": [0.0, -0.1, -0.4], "r²SCAN+rVV10": [0.0, 0.0, 0.0], "optB88-vdW": [0.0, -0.1, -0.4], "RPBE": [-9.3, -8.4, -7.8], "range": [9.3, 8.4, 7.8], "range_without_RPBE": [0.0, 0.1, 0.4]}}}, "in_rev-vdW-DF2": {"apart": {"HCOOH*": "O to 1 Ru", "HCO*": "C to 2 Ru; O to 1 Ru", "OH*": "O to 2 Ru"}, "along_the_path": {"before": {"eV_against_the_top_on_the_structures_mesh": -0.11, "parting_C2–O4_Å": 1.52, "bonded": "O to 1 Ru (×2); C to 1 Ru"}, "top": {"eV_against_the_top_on_the_structures_mesh": 0.0, "parting_C2–O4_Å": 1.91, "bonded": "O to 1 Ru (×2); C to 1 Ru"}, "after": {"eV_against_the_top_on_the_structures_mesh": -0.62, "parting_C2–O4_Å": 3.73, "bonded": "O to 1 Ru; C to 1 Ru; O to 2 Ru"}}, "at_the_top": {"bonds_to_the_slab_Å": {"O1–Ru(s)": [2.1], "C2–Ru(s)": [2.1], "O4–Ru(s)": [2.1]}, "own_bonds_Å": {"O1–C2": 1.29, "C2–H3": 1.11, "O4–H5": 0.98}, "bader_charge_e": -0.8, "bader_charges_e": {"O1": -1.08, "C2": 0.69, "H3": 0.05, "O4": -0.97, "H5": 0.52}, "work_function_eV": {"the_layer_alone": 3.68, "with_it": 3.66}, "wavenumbers_cm-1": "278i 126 153 207 366 382 412 489 686 748 935 1172 1251 2868 3552", "to_the_nearest_spectators_Å": ["O4–H(l) 2.60", "O1–H(l) 2.70"], "structure_Å": "O1 0.00 0.00 1.55; C2 1.23 -0.38 1.47; H3 1.83 -0.28 2.40; O4 1.01 -2.26 1.62; H5 1.89 -2.62 1.85; Ru(s) -0.49 -0.11 -0.49; Ru(s) 2.19 -0.13 -0.38; Ru(s) 0.91 -2.48 -0.47; H(l) -0.92 -3.42 2.91; H(l) -1.88 1.94 1.42"}}, "notes": ["Some of the clean face's values are from a cell of another width."], "doubts": ["The barrier to getting through the layer from the gas has no estimate here, and may be what limits this step.", "Some of these results are doubtful; see the notes after them."], "notes_on_the_results": {"doubts": ["In rev-vdW-DF2 2 of 5 starts of HCO* on the clean face didn't stay as they were. The lowest of those became CO* + H*, 1.00 eV below the given state, which may be short-lived."]}, "run_times": ["a search for a fragment's layers with the learned potential PET-MAD (260 atoms): 7,534 s on 16 vCPUs (AMD EPYC).", "anneals by molecular dynamics, and relaxations with a learned potential, and not DFT (140 atoms): 61 s on one shared H100.", "relaxations with a learned potential, and not DFT (140 atoms): 1 s on one shared H100.", "rev-vdW-DF2 relaxation of a slab in our DFT code, 5 runs (140 atoms): 224 to 499 s each on 16 vCPUs (AMD EPYC, Intel Xeon).", "rev-vdW-DF2 single point on a slab in our DFT code, with a search for lower electronic states, 3 runs (140 to 145 atoms): 154 to 1,374 s each on 16 vCPUs (AMD EPYC, Intel Xeon).", "a search for a fragment's poses with the learned potential PET-MAD (105 atoms): 618 s on 16 vCPUs (AMD EPYC).", "a search for a step's saddles with the learned potential PET-MAD, 2 runs (105 to 145 atoms): 1,603 to 1,743 s each on 16 vCPUs (AMD EPYC).", "a search for a fragment's poses among spectators with the learned potential PET-MAD (145 atoms): 578 s on 16 vCPUs (Intel Xeon).", "rev-vdW-DF2 search for a saddle and its ends in our DFT code, with the learned potential PET-MAD choosing the steps (145 atoms): 1,919 s on 16 vCPUs (AMD EPYC).", "r²SCAN+rVV10 single point on a slab in our DFT code, with a search for lower electronic states, 2 runs (140 to 145 atoms): 619 to 689 s each on 16 vCPUs (AMD EPYC, Intel Xeon).", "optB88-vdW single point on a slab in our DFT code, with a search for lower electronic states, 2 runs (140 to 145 atoms): 109 to 165 s each on 16 vCPUs (AMD EPYC).", "RPBE single point on a slab in our DFT code, with a search for lower electronic states, 2 runs (140 to 145 atoms): 83 to 106 s each on 16 vCPUs (AMD EPYC).", "rev-vdW-DF2 force constants of an adsorbate by finite differences in our DFT code (145 atoms): 1,191 s on 16 vCPUs (AMD EPYC)."]}